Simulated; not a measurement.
{"formula": "PdTiO4", "space_group": "Cmmm", "property": "electric field gradients and quadrupole couplings", "method": {"name": "r²SCAN", "program": "dft", "known_error": "In our tests on 74 crystals, 83 quadrupole couplings of various elements lay typically 10% from the measured ones, and within 25% four times in five, though small ones can be far off."}, "notes": ["The gradients are for atoms at rest. Vzz is the tensor's principal value of largest size. A coupling is the size of eQVzz/h, for the isotope's tabulated quadrupole moment Q (Stone, IAEA, INDC(NDS)-0833, 2021). A site's number counts its element's sites in the structure's order."], "caution": "Some of these results are doubtful; see the notes after them.", "values": {"sites": {"Pd": {"Vzz_1e21_V_per_m2": null}, "Ti": {"Vzz_1e21_V_per_m2": -1.9, "asymmetry": 0.96, "Vzz_axis": "along c", "isotope": "49Ti", "quadrupole_coupling_size_MHz": 11.4, "highest_NQR_line_MHz": 2.19}, "O1": {"Vzz_1e21_V_per_m2": 10.4, "asymmetry": 0.34, "isotope": "17O", "quadrupole_coupling_size_MHz": 6.45, "highest_NQR_line_MHz": 1.89}, "O2": {"Vzz_1e21_V_per_m2": -15.0, "asymmetry": 0.29, "isotope": "17O", "quadrupole_coupling_size_MHz": 9.26, "highest_NQR_line_MHz": 2.73}}}, "structure": {"cell": {"a": 6.418, "b": 6.478, "c": 3.035}, "sites": [["Pd", "2a", 0, 0, 0], ["Ti", "2c", 0.5, 0, 0.5], ["O", "4g", 0.3089, 0, 0], ["O", "4j", 0, 0.1965, 0.5]], "relaxed_in": "r²SCAN", "starting_structure": "a calculated one from the Open Quantum Materials Database"}, "ground_state": {"method": "r²SCAN", "program": "dft", "energy_above_hull_meV_per_atom": 26, "magnetic_order": "none"}, "notes_on_the_results": {"notes": ["In 10²¹ V/m², Vzz comes out as −1.86 (asymmetry 0.73) at Pd. That isn't given as a value, since it's what is left of large parts that cancel, on which our codes have disagreed.", "At O1 and O2, a coarser mesh of k-points may change the gradient by up to a quarter, or by 0.04 × 10²¹ V/m² where it is small.", "Where the asymmetry is near 1, Vzz's sign and axis say little.", "The remaining notes are on the crystal's structure and ground state.", "The ground state's bands, in r²SCAN, touch or overlap only slightly, and that functional can close a real gap."]}, "run_times": {"this_property": ["r²SCAN single point with electric field gradients (6 atoms, 6,156 k-points): 12 s on 16 vCPUs (AMD EPYC).", "r²SCAN single point with electric field gradients (6 atoms, 2,940 k-points): 21 s on 4 vCPUs (AMD EPYC).", "Together these used 4.6 vCPU-minutes."]}}